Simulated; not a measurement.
{"formula": "InMoSbO6", "space_group": "P4_2nm", "property": "electric field gradients and quadrupole couplings", "method": {"name": "r²SCAN", "program": "dft", "known_error": "In our tests on 74 crystals, none a known magnet or with a U, 83 quadrupole couplings lay typically 10% from the measured ones, but small ones can be far off, and in four salts with nearly degenerate d orbitals Fe's Mössbauer splittings were mostly 1.6 to 3 times too large."}, "notes": ["The gradients are for atoms at rest. Vzz is the tensor's principal value of largest size. A coupling is the size of eQVzz/h, for the isotope's tabulated quadrupole moment Q (Stone, IAEA, INDC(NDS)-0833, 2021). A site's number counts its element's sites in the structure's order.", "Spin–orbit coupling is left out, which can move the gradients at and beside In and Sb. In our tests it moved some heavy elements' by next to nothing, and Bi's in Bi₂Se₃ by over half.", "The remaining notes are on the crystal's structure and ground state.", "r²SCAN can choose the wrong magnetic order, or give one to a crystal that really has none."], "caution": "Some of these results are doubtful; see the notes after them.", "structure": {"cell": {"a": 4.741, "c": 9.609}, "sites": [["In", "2a", 0, 0, 0], ["Mo", "2a", 0, 0, 0.3323], ["Sb", "2a", 0, 0, 0.6665], ["O", "4c", 0.1843, 0.1843, 0.5017], ["O", "4c", 0.2004, 0.2004, 0.8227], ["O", "4c", 0.2033, 0.2033, 0.1733]], "relaxed_in": "r²SCAN", "starting_structure": "a calculated one from the Alexandria database"}, "values": {"sites": {"In": {"Vzz_1e21_V_per_m2": 6.85, "asymmetry": 0.26, "isotope": "115In", "quadrupole_coupling_size_MHz": 128, "highest_NQR_line_MHz": 21.2}, "Mo": {"Vzz_1e21_V_per_m2": -14.3, "asymmetry": 0.53, "isotope": "95Mo", "quadrupole_coupling_size_MHz": 7.63, "highest_NQR_line_MHz": 2.18}, "Sb": {"Vzz_1e21_V_per_m2": 5.62, "asymmetry": 0.13, "Vzz_axis": "at 90° to its shortest bond (to O)", "isotope": "121Sb", "quadrupole_coupling_size_MHz": 73.8, "highest_NQR_line_MHz": 22.1}, "O1": {"Vzz_1e21_V_per_m2": -9.28, "asymmetry": 0.76, "isotope": "17O", "quadrupole_coupling_size_MHz": 5.74, "highest_NQR_line_MHz": 1.58}, "O2": {"Vzz_1e21_V_per_m2": -7.64, "asymmetry": 0.94, "isotope": "17O", "quadrupole_coupling_size_MHz": 4.73, "highest_NQR_line_MHz": 1.26}, "O3": {"Vzz_1e21_V_per_m2": -9.31, "asymmetry": 0.98, "isotope": "17O", "quadrupole_coupling_size_MHz": 5.76, "highest_NQR_line_MHz": 1.53}}}, "ground_state": {"method": "r²SCAN", "program": "dft", "energy_above_hull_meV_per_atom": 65, "magnetic_order": "antiferromagnetic"}, "notes_on_the_results": {"notes": ["Among the atoms of Sb, Vzz lies along 2 different directions.", "By Löwdin's projections, Sb's p orbital along the axis of Vzz holds 0.57 electrons, and the two across it 0.58 each on average. These counts move charge from anions to cations, so they compare only between sites with like neighbours, and to about 0.03 electron. In our tests an imbalance of under 0.2 electron followed the gradient poorly.", "The gradients are those of the magnetic state, whose order, uneven filling of the orbitals or slight distortion can give a site a gradient or an asymmetry that the structure's symmetry forbids. Where it makes a site's atoms differ, the largest is given. Vzz runs from −9.28 to +6.57 at O1 and from −9.31 to +8.20 at O3. An NQR line leaves out the hyperfine field of that order, which would split it.", "Where the asymmetry is near 1, Vzz's sign and axis say little.", "The remaining notes are on the crystal's structure and ground state.", "In its magnetic order, a distortion strains the crystal by up to 0.6% and shifts atoms by up to 0.03 Å, which is averaged out in the structure that is given.", "Without a U, the gap in r²SCAN of a compound with moments on an open d shell can be several times too narrow."]}, "run_times": {"this_property": ["r²SCAN single point with electric field gradients (36 atoms, 90 k-points, spin-polarised): 1.9 min on 16 vCPUs (AMD EPYC).", "r²SCAN single point (36 atoms, 90 k-points, spin-polarised): 2.4 min on 16 vCPUs (AMD EPYC).", "Together these used 68 vCPU-minutes."]}}